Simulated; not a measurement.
{"formula": "RbIn2PaBr8", "space_group": "P2/m", "property": "effective masses", "method": {"name": "r²SCAN+rVV10 without spin–orbit coupling or phonons, as the bare bands' conductivity masses, averaged over each edge's carriers at 300 K", "program": "The DFT code and BoltzTraP2 26.3.1"}, "notes": ["A carrier's mass is the harmonic mean over directions.", "The distance to the next band is the least at one k-point, among the states within 0.1 eV of the edge.", "A density-of-states mass gives the effective density of states at 300 K, and can lie under the conductivity mass where a band isn't parabolic.", "Values are capped at 50 mₑ. A heavier mass is only rough, and the interpolation's noise can make it far too light.", "In reality an actinide's 5f bands are much changed by spin–orbit coupling and by correlation, which are left out, so the figures for any edge that is made of them are only a rough guide.", "Coordinates of k are in the reciprocal axes of the conventional cell.", "The remaining notes are on the crystal's structure and ground state.", "Few compounds of Pa have been made, so a missing competing phase is likelier than usual.", "Where empty 5f levels set the gap, that in r²SCAN+rVV10 can be far narrower than a hybrid functional's, and we haven't tested it against measurement.", "With spin–orbit coupling a gap in r²SCAN+rVV10 is usually too narrow, so it needn't be nearer the real one than the gap without."], "caution": "Some of these results are doubtful; see the notes after them.", "values": {"electron_mass_mₑ": "over 50", "electron_masses_by_direction_mₑ": {"at 2° from a": "over 50", "at 2° from the normal to the ab plane": "over 50", "along b": "over 50"}, "electron_density_of_states_mass_mₑ": 23, "effective_density_of_conduction_states_at_300_K_per_cm3": 2.8e+21, "conduction_bottom_at": "zone-boundary point k = (0.5, 0, −0.5)", "distance_to_the_next_conduction_band_eV": 0.14, "hole_mass_mₑ": 3.4, "hole_masses_by_direction_mₑ": {"at 17° from the normal to the ab plane": 2.4, "along b": 2.9, "at 17° from a": 9.9}, "hole_density_of_states_mass_mₑ": 5.9, "effective_density_of_valence_states_at_300_K_per_cm3": 3.6e+20, "valence_top_at": "near k = (0.21, 0, −0.29)", "distance_to_the_next_valence_band_eV": 0.2}, "structure": {"cell": {"a": 6.276, "b": 9.851, "c": 7.766, "beta": 110.36}, "sites": [["Rb", "1a", 0, 0, 0], ["In", "2l", 0.5, 0.2224, 0.5], ["Pa", "1b", 0, 0.5, 0], ["Br", "2m", 0.5658, 0, 0.2684], ["Br", "2n", 0.4401, 0.5, 0.2131], ["Br", "4o", 0.0498, 0.3002, 0.7717]], "relaxed_in": "r²SCAN+rVV10", "starting_structure": "a calculated one from the Alexandria database"}, "ground_state": {"method": "r²SCAN+rVV10", "program": "dft", "energy_above_hull_meV_per_atom": 79, "magnetic_order": "none"}, "notes_on_the_results": {"notes": ["Electrons, whose edge lies at the zone-boundary point k = (0.5, 0, −0.5): 160 mₑ at 2° from a, 2200 at 2° from the normal to the ab plane and 13000 along b, with a harmonic mean of 450. Their density-of-states mass, with all bands and valleys, is 23.3 mₑ. At the edge's own wavevector, the next band lies 0.23 eV higher. Among the states within 0.1 eV of the edge, that vertical distance falls to about 0.14 eV.", "The gap of these bands, 0.76 eV, is well under HSE06's with spin–orbit coupling, 1.42, so their edges may be other states than the real ones, or have other shapes.", "The remaining notes are on the crystal's structure and ground state.", "The crystal's relaxation moved far from the starting structure.", "The crystal's strongest bonds, judged by their lengths, formed layers before its relaxation, and now form a three-dimensional network."], "on_the_method": {"known_error": "We have no test on bands as narrow as its electrons' and holes', whose masses depend strongly on the functional, and whose real carriers often hop as small polarons."}}, "run_times": {"this_property": ["r²SCAN+rVV10 single point with band energies, 5 runs (12 atoms, 48 k-points): from 6 s (bands at 42 k-points) to 34 s (bands at 320 k-points) on 16 vCPUs, summing to 79 s.", "r²SCAN+rVV10 single point with band energies (12 atoms, 48 k-points, bands at 1 k-point): 7 s on 4 vCPUs (AMD EPYC).", "BoltzTraP2, band interpolation and Boltzmann transport (12 atoms, 6 bands, 484 irreducible k-points): 4 s on 4 vCPUs (Intel Xeon).", "Together these used 22 vCPU-minutes."]}}